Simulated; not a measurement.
{"material": "amorphous Ti₂₉Ba₂₇Zr₂₄Hf₂₀ oxide", "family": "amorphous high-κ oxides", "design": {"base": "Hf", "second": "Ti", "second_percent": 29, "third": "Zr", "third_percent": 24, "fourth": "Ba", "fourth_percent": 27, "nitrogen": 0}, "nominal_atomic_percent": {"Ba": 9.89, "Hf": 7.33, "O": 63.37, "Ti": 10.62, "Zr": 8.79}, "method": "One cell of this glass, which learned potentials quenched from the melt and DFT then relaxed. One cell's values scatter about the glass's. Springs kept the hot anions from pairing. So fast a quench leaves more disorder than a real glass has, and the composition may really crystallise or unmix. VASP then calculated the cells in r²SCAN+rVV10 at one k-point, without spin. A cell counts as relaxed if no force is over 0.15 eV/Å. A learned potential proposes how the ions follow a strain or a field, and directions in which it slides are pinned. That can leave one cell's modulus a fifth too high. The moduli are Voigt's averages, an upper bound. Neighbours are counted within 1.32 times the cation's usual distance to its three nearest anions, and their means are over the cations. The mean bond length averages each kind of bond's median. The formation energy is from the elements' crystals and molecules, whose runs had their own cutoff and k-meshes, with no correction. The electrons' responses are plain r²SCAN's. The spectrum is of independent electrons on a finer mesh, with the empty bands raised by HSE06's shift. Tauc's line is fitted where α is 30,000 to 200,000 per cm, and no gap is given where it ends well below the cells' lowest transitions. The index is at 633 nm, from ε∞ in a finite field, with that spectrum's dispersion.", "check_against_measurements": {"summary": "Against measurements on dense films and bulk glasses of oxides and oxynitrides, this method's mean error, and its root-mean-square error in a change, were: density 1% low and 5% (45 cases); Young's modulus 18% low and 21% (29 cases); index 1% high and 3% (34 cases); dielectric constant κ 3% low and 37% (76 cases); Tauc gap 13% low and 23% (31 cases, and 1 with no value). Over amorphous materials of all sorts, they were 1% high and 2% for 50 bond lengths, and 1% high and 13% for 53 coordination numbers. No formation energy or thermal conductivity was compared.", "properties": {"density": {"bar": "met", "least_change_taken_as_resolved": "12%"}, "Young's modulus": {"bar": "missed, with an error in a change of 21% (23% among films), against a bar of 11% and 64% for predicting no change", "least_change_taken_as_resolved": "26%"}, "refractive index": {"bar": "missed, with an error in a change of 4.1% among films, against a bar of 3.5% and 19% for predicting no change", "least_change_taken_as_resolved": "7%"}, "dielectric constant κ": {"bar": "missed, with an error in a change of 37% (45% among films), against a bar of 15% and 90% for predicting no change", "least_change_taken_as_resolved": "57%"}, "Tauc gap": {"bar": "missed, with an error in a change of 23%, against a bar of 9% and 39% for predicting no change", "least_change_taken_as_resolved": "26%"}, "mean bond length": {"bar": "missed, with an error in a change of 2.7% among films, against a bar of 2% and 22% for predicting no change", "least_change_taken_as_resolved": "4%"}, "mean coordination number": {"bar": "missed, with an error in a change of 13% (15% among films), against a bar of 10% and 69% for predicting no change", "least_change_taken_as_resolved": "17%"}}}, "atoms_in_the_cell": {"Ba": 10, "Hf": 7, "O": 64, "Ti": 11, "Zr": 9}, "density_g_per_cm3": 5.706, "youngs_modulus_gpa": 97.66, "mean_coordination": 6.378, "mean_bond_length_angstrom": 2.3, "formation_energy_ev_per_atom": -3.528, "static_dielectric_constant": 17.605, "refractive_index": 2.057, "tauc_gap_ev": 4.751, "bulk_modulus_gpa": 81.872, "shear_modulus_gpa": 37.527, "electronic_dielectric_constant": 4.081, "hse06_gap_between_levels_at_gamma_ev": 4.483, "failures": [], "structure_from_the_learned_potential": {"cubic_cell_side_angstrom": 11.436, "positions_angstrom": {"Ba": [[5.028, 5.638, 2.485], [4.054, 0.906, 1.974], [9.545, 8.776, 10.705], [9.182, 3.626, 4.161], [2.789, 6.134, 5.973], [11.068, 1.786, 0.594], [6.577, 11.153, 9.099], [6.612, 0.412, 5.097], [8.994, 2.723, 8.743], [7.023, 7.287, 5.865]], "Hf": [[1.336, 10.026, 0.196], [1.212, 3.604, 8.656], [0.596, 10.253, 5.258], [3.158, 0.989, 6.676], [8.732, 6.859, 2.368], [10.856, 7.296, 4.852], [1.422, 7.178, 2.286]], "O": [[11.305, 9.77, 7.077], [9.463, 6.42, 0.506], [3.269, 7.367, 3.392], [10.228, 9.316, 4.698], [0.588, 1.763, 9.37], [4.959, 2.251, 6.341], [9.653, 0.194, 7.861], [0.675, 4.091, 10.807], [5.435, 2.638, 3.441], [6.591, 2.236, 0.44], [8.396, 9.28, 8.572], [8.487, 8.825, 1.699], [2.659, 10.231, 6.068], [2.344, 5.31, 1.792], [3.548, 6.523, 10.429], [0.025, 7.506, 9.197], [6.512, 7.367, 10.23], [9.478, 3.798, 11.22], [1.863, 5.53, 8.915], [5.262, 4.658, 5.523], [4.805, 11.144, 7.026], [11.063, 4.476, 1.957], [8.697, 0.376, 11.184], [6.877, 4.472, 10.708], [11.021, 10.378, 1.204], [0.274, 6.237, 6.326], [2.09, 0.428, 0.132], [6.149, 2.729, 8.702], [2.521, 0.158, 8.541], [10.969, 0.186, 3.858], [8.756, 5.886, 8.869], [7.687, 3.271, 6.412], [2.962, 4.213, 4.1], [2.533, 8.836, 10.496], [7.825, 9.928, 6.048], [2.988, 3.111, 9.979], [4.508, 8.432, 5.834], [3.164, 1.563, 4.708], [4.898, 9.25, 8.898], [0.3, 3.257, 4.446], [6.12, 5.398, 7.981], [9.57, 7.649, 6.639], [9.221, 6.231, 4.238], [1.622, 2.411, 2.38], [10.875, 4.223, 7.998], [2.027, 10.894, 3.705], [4.332, 4.185, 0.411], [6.264, 10.939, 0.848], [4.472, 1.079, 10.465], [5.136, 8.39, 1.037], [0.859, 6.586, 0.297], [1.001, 0.702, 6.206], [2.63, 8.075, 7.906], [1.277, 8.423, 4.675], [2.427, 2.804, 7.313], [2.026, 9.025, 1.8], [0.171, 10.359, 9.979], [8.643, 2.288, 1.876], [7.783, 4.962, 2.083], [0.791, 5.945, 3.828], [6.898, 7.514, 3.158], [10.741, 7.798, 2.669], [5.054, 10.159, 3.46], [8.088, 11.101, 2.77]], "Ti": [[3.947, 9.435, 7.229], [2.714, 1.21, 10.004], [7.685, 0.71, 1.108], [4.372, 3.153, 4.729], [6.087, 3.692, 7.014], [9.241, 9.651, 7.095], [1.87, 7.402, 9.362], [7.072, 5.843, 9.471], [1.312, 4.236, 3.183], [7.97, 3.682, 0.793], [10.855, 5.216, 0.367]], "Zr": [[10.549, 6.294, 7.913], [6.449, 9.347, 2.173], [9.896, 10.037, 2.798], [1.156, 1.45, 4.098], [2.531, 4.942, 11.229], [4.654, 8.152, 10.57], [5.266, 3.011, 10.505], [3.27, 9.249, 4.088], [0.159, 11.405, 8.29]]}}, "structure_relaxed_by_dft": {"cubic_cell_side_angstrom": 11.327, "positions_angstrom": {"Ba": [[4.988, 5.595, 2.46], [4.032, 0.991, 1.92], [9.407, 8.72, 10.597], [9.075, 3.538, 4.132], [2.82, 6.08, 5.932], [10.95, 1.755, 0.575], [6.54, 11.061, 9.022], [6.563, 0.437, 5.036], [8.912, 2.651, 8.67], [6.934, 7.158, 5.844]], "Hf": [[1.332, 9.93, 0.23], [1.2, 3.574, 8.541], [0.586, 10.165, 5.181], [3.145, 0.975, 6.582], [8.649, 6.767, 2.362], [10.74, 7.213, 4.844], [1.418, 7.146, 2.332]], "O": [[11.242, 9.625, 7.015], [9.332, 6.364, 0.474], [3.262, 7.267, 3.413], [10.093, 9.235, 4.703], [0.583, 1.741, 9.266], [4.924, 2.252, 6.293], [9.542, 0.168, 7.709], [0.65, 4.055, 10.682], [5.464, 2.631, 3.414], [6.49, 2.169, 0.428], [8.282, 9.159, 8.444], [8.399, 8.725, 1.668], [2.652, 10.135, 5.947], [2.314, 5.294, 1.807], [3.564, 6.433, 10.337], [0.016, 7.482, 9.155], [6.506, 7.355, 10.188], [9.349, 3.749, 11.098], [1.823, 5.498, 8.819], [5.257, 4.658, 5.47], [4.783, 11.057, 6.943], [10.914, 4.456, 1.944], [8.633, 0.403, 10.991], [6.732, 4.458, 10.683], [10.912, 10.257, 1.214], [0.338, 6.22, 6.314], [2.076, 0.434, 0.153], [6.149, 2.68, 8.627], [2.487, 0.11, 8.428], [10.821, 0.213, 3.817], [8.682, 5.807, 8.834], [7.64, 3.247, 6.362], [2.952, 4.171, 4.061], [2.535, 8.765, 10.413], [7.712, 9.783, 5.927], [2.961, 3.081, 9.852], [4.501, 8.347, 5.763], [3.179, 1.542, 4.619], [4.879, 9.163, 8.799], [0.292, 3.244, 4.423], [6.023, 5.358, 7.971], [9.47, 7.529, 6.591], [9.131, 6.126, 4.228], [1.594, 2.415, 2.322], [10.752, 4.16, 7.879], [1.968, 10.83, 3.634], [4.214, 4.031, 0.5], [6.23, 10.74, 0.696], [4.426, 1.042, 10.322], [5.049, 8.246, 1.1], [0.844, 6.556, 0.313], [0.985, 0.705, 6.146], [2.601, 8.024, 7.815], [1.241, 8.349, 4.528], [2.424, 2.795, 7.203], [2.115, 8.968, 1.823], [0.169, 10.281, 9.91], [8.553, 2.217, 1.854], [7.705, 4.886, 2.105], [0.768, 5.882, 3.828], [6.841, 7.443, 3.162], [10.611, 7.736, 2.662], [5.004, 10.147, 3.408], [7.944, 10.98, 2.718]], "Ti": [[3.933, 9.346, 7.152], [2.667, 1.181, 9.884], [7.596, 0.674, 1.033], [4.37, 3.148, 4.678], [6.045, 3.667, 6.97], [9.134, 9.554, 6.977], [1.851, 7.354, 9.277], [7.006, 5.807, 9.442], [1.293, 4.21, 3.151], [7.866, 3.624, 0.802], [10.732, 5.185, 0.346]], "Zr": [[10.468, 6.229, 7.874], [6.392, 9.254, 2.168], [9.769, 9.926, 2.79], [1.145, 1.448, 4.045], [2.495, 4.901, 11.138], [4.621, 8.101, 10.506], [5.171, 2.985, 10.39], [3.253, 9.189, 4.008], [0.164, 11.27, 8.189]]}}, "run_times": ["melt and quench on the learned potential PET-MAD-S 1.6 (with VASP's single points, to correct its pressure), 6 runs (98 to 101 atoms): 5,873 to 9,004 s each on 4 vCPUs (AMD EPYC).", "r²SCAN+rVV10 relaxation in VASP, 6 runs (98 to 101 atoms): 376 to 1,804 s each on 16 vCPUs (AMD EPYC, Intel Xeon).", "r²SCAN response to a field in VASP, 4 runs (101 atoms): 1,442 to 2,218 s each on 16 vCPUs (AMD EPYC, Intel Xeon).", "r²SCAN+rVV10 force constants in VASP, 4 runs (101 atoms): 359 to 1,220 s each on 16 vCPUs (AMD EPYC, Intel Xeon).", "r²SCAN+rVV10 elastic constants in VASP, 6 runs (98 to 101 atoms): 1,084 to 2,614 s each on 16 vCPUs (AMD EPYC).", "HSE06 levels in VASP, 4 runs (101 atoms): 262 to 633 s each on 16 vCPUs (AMD EPYC, Intel Xeon).", "r²SCAN optical spectrum in VASP, 4 runs (101 atoms): 644 to 1,747 s each on 16 vCPUs (AMD EPYC, Intel Xeon)."]}